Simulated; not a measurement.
{"formula": "Pt2ZrIn", "space_group": "Fm-3m", "property": "phonon-limited electrical resistivity", "method": {"name": "An attempt at harmonic phonons and their coupling to the electrons by linear response in r²SCAN, without spin–orbit coupling", "program": "dft", "known_error": "In our tests, several metals that have been made had an imaginary phonon in PBEsol, and of the 48 that didn't, three had one in r²SCAN."}, "structure": {"cell": {"a": 6.614}, "sites": [["Pt", "8c", 0.25, 0.25, 0.25], ["Zr", "4a", 0, 0, 0], ["In", "4b", 0.5, 0.5, 0.5]], "relaxed_in": "r²SCAN", "starting_structure": "a calculated one from the Materials Project"}, "values": {"resistivity_300K_microohm_cm": null}, "ground_state": {"method": "r²SCAN", "program": "dft", "energy_above_hull_meV_per_atom": 58, "magnetic_order": "none"}, "notes_on_the_results": {"notes": ["No value is given. In r²SCAN it has an imaginary harmonic phonon, of 5.8i meV at q = (0.67, 0.67, 0) in the reciprocal axes of the cell that is given. The crystal may distort, or be held by its atoms' own motion, or the functional may be wrong. In that phonon, Pt has 70% of the atoms' mean square displacement, In 16% and Zr 14%. Of the mean square motion between Pt and its nearest neighbours (In and Zr), 4% is along the bonds and the rest across them. Spin–orbit coupling is left out, which may matter with Pt."]}, "run_times": {"this_property": ["r²SCAN single point (4 atoms, 5×5×5 k-mesh): 3 s on 4 vCPUs (Intel Xeon).", "r²SCAN relaxation, 2 runs (4 atoms, 3 steps): 6 s (8×8×8 k-mesh) and 21 s (14×14×14 k-mesh) on 4 vCPUs (Intel Xeon).", "r²SCAN DFPT electron–phonon coupling with its ground state, Boltzmann resistivity and Eliashberg equations, stopped early after an imaginary phonon (4 atoms, 9×9×9 k-mesh, 3×3×3 q-mesh): 71 s on 16 vCPUs (Intel Xeon).", "Together these used 21 vCPU-minutes."]}}